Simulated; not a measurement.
{"reaction": "TiCl3(NMe2) → TiCl3 + NMe2", "what": "Loss of NMe2 from trichloro(dimethylamido)titanium as a radical, in the gas", "ligands": {"NMe2": "dimethylamido"}, "about": "Each species is calculated as one uncharged molecule in vacuum, in its lowest form found, whatever its form in a real solid, liquid or vapour. Molecules are chosen to fill series, and some have never been made.", "series": ["Loss of NMe2 from MCl3(NMe2) as a radical, in the gas", "Loss of X from TiCl3X as a radical, in the gas", "Loss of NMe2 from Ti(NMe2)Z3 as a radical, in the gas", "Loss of NMe2 from Ti(NMe2)ₙCl₄₋ₙ as a radical, in the gas"], "method": {"program": "The DFT code, in Gaussian basis sets, with all electrons and scalar relativity (X2C).", "structures": "Shapes, conformers and spins were searched with the learned potential OrbMol-v2. The lowest few of each spin were then relaxed in PBE0-D3(BJ), which also gave the harmonic vibrations. That used x2c-TZVPPall on C and H, and the energies' basis on other atoms.", "energies": "Single points on those structures, each with a search for lower electronic states, in x2c-TZVPPall (quadruple zeta from K on) with added diffuse functions, and with no counterpoise correction. Open shells are unrestricted, and so is a singlet where that lowers it. Each species has the spin that is lowest in ωB97M-V, which is the main method. ωB97M(2) is a double hybrid. Its second-order term can fail badly for a partly filled d shell, above all in the first row.", "CCSD(T)": "On restricted Hartree–Fock orbitals, in x2c-TZVPPall, plus MP2's change on going to x2c-QZVPPall with added diffuse functions. Hf to Hg instead have cc-pwCVTZ-PP and cc-pwCVQZ-PP, with core potentials. The valence is correlated, with any shells just under it, and the rest is frozen. It isn't extrapolated to a complete basis.", "thermal_terms": "An ideal gas at 1 bar, of rigid rotors with PBE0-D3(BJ)'s unscaled harmonic vibrations. The entropy of modes under about 100 cm⁻¹ is damped by Grimme's formula. Only one conformer counts, so entropies and free energies of floppy molecules are rough. All the methods share these terms, and the spin–orbit shift.", "charges_and_bond_orders": "Intrinsic charges and spin populations come from the DFT code's own form of intrinsic atomic orbitals, and bond orders are Wiberg–Mayer indices in similar orbitals.", "spin_orbit_coupling": "Only degenerate radicals' first-order lowering is counted, from their PBE0 orbitals, or for a free atom from the DFT code's built-in PBE atom."}, "check_against_measurements": "This reaction counts as unchecked, as the check had too few cases like it. On 30 measured transition metals' bond enthalpies (nearly all to F, Cl or methyl, and none of them to Zr or Hf), ωB97M-V is off by a mean of 18 kJ/mol (4.8%), and passes the marks that were set beforehand.", "check_of_the_search": "Of 139 random reactions that were searched again, with 2.5 times the effort and other random starts, 0 of 263 species and 2 of 32 saddles came out over 4 kJ/mol lower. The largest fall in a barrier was 41 kJ/mol (13%). The reaction enthalpies moved by a mean of 0.1 kJ/mol (0.04%). That leaves out 1 whose repeat hadn't ended.", "doubts": ["Some of these results are doubtful; see the notes after them."], "products_less_reactants": {"enthalpy_at_298_K_kJ_per_mol": {"ωB97M-V": 280.7, "PBE0-D3(BJ)": 289.7, "r²SCAN-D4": 308.9, "ωB97M(2)": 316.2, "CCSD(T)": 321.5}, "agreement": "The 5 values agree on its sign. They span 41 kJ/mol, or 15% of ωB97M-V's.", "its_parts_kJ_per_mol": {"ωB97M-V electronic energy": 292.6, "spin–orbit shift": 0.0, "PBE0-D3(BJ) zero-point energy": -13.8, "heating to 298 K": 1.8}, "PBE0-D3(BJ)_entropy_at_298_K_J_per_mol_K": 185, "ωB97M-V_Gibbs_energy_at_1_bar_kJ_per_mol": {"298 K": 225, "500 K": 188, "700 K": 151}, "D3(BJ)_dispersion's_part_of_PBE0's_value_kJ_per_mol": 17.8}, "the_broken_bond_in_PBE0-D3(BJ)": {"ligand": "NMe2", "distances_Å": {"Ti–N": 1.826}, "bond_order": 1.2, "relaxed_force_constant_N_per_m": 391, "ligand's_intrinsic_charge_e": -0.09, "ligand's_Bader_charge_e": -0.31, "electronic_energy_to_part_the_unrelaxed_fragments_kJ_per_mol": 327, "their_relaxation_afterwards_kJ_per_mol": {"the rest": -23, "the ligand": -3}}, "ceilings_on_the_rate": {"method": "A rough ceiling, as no path was searched: the equilibrium constant, times the rate at which the two products would rejoin if every collision of hard spheres 5 Å across did so, and at most kT/h. A barrier to rejoining, a change of spin or the need to line up makes the real rate lower, perhaps by powers of ten. It's the forward rate alone, in the high-pressure limit, so a small molecule at a reactor's pressure can be far slower, and a surface far faster. The rates aren't checked against measurements, and an error of 10 kJ/mol changes one 8-fold at 300 °C. The methods share their entropies, whose error can be tenfold too, and isn't in the spread.", "200 °C": {"log10_of_the_rate_per_s": {"ωB97M-V": -11.5, "PBE0-D3(BJ)": -12.5, "r²SCAN-D4": -14.6, "ωB97M(2)": -15.4, "CCSD(T)": -16.0}, "spread_across_methods_in_powers_of_ten": 4.5, "in_ωB97M-V": {"set_by": "the products' parting", "ΔH_kJ_per_mol": 279, "log10_of_the_prefactor_of_exp(−ΔH/RT)_per_s": 19.3}}, "300 °C": {"log10_of_the_rate_per_s": {"ωB97M-V": -6.1, "PBE0-D3(BJ)": -6.9, "r²SCAN-D4": -8.7, "ωB97M(2)": -9.4, "CCSD(T)": -9.8}, "spread_across_methods_in_powers_of_ten": 3.7, "in_ωB97M-V": {"set_by": "the products' parting", "ΔH_kJ_per_mol": 278, "log10_of_the_prefactor_of_exp(−ΔH/RT)_per_s": 19.2}}, "400 °C": {"log10_of_the_rate_per_s": {"ωB97M-V": -2.4, "PBE0-D3(BJ)": -3.1, "r²SCAN-D4": -4.6, "ωB97M(2)": -5.1, "CCSD(T)": -5.5}, "spread_across_methods_in_powers_of_ten": 3.2, "in_ωB97M-V": {"set_by": "the products' parting", "ΔH_kJ_per_mol": 277, "log10_of_the_prefactor_of_exp(−ΔH/RT)_per_s": 19.1}}}, "species": [{"species": "TiCl3(NMe2)", "name": "trichloro(dimethylamido)titanium", "formula": "C2H6Cl3NTi", "spin": "singlet", "starts_relaxed": {"by the learned potential": 16, "by DFT, until clearly higher": 1}, "in_PBE0-D3(BJ)": {"bonds_to_the_centre": [{"ligand": "Cl", "count": 1, "distances_Å": {"Ti–Cl": 2.188}, "bond_order": 1.01, "relaxed_force_constant_N_per_m": 243, "ligand's_intrinsic_charge_e": -0.36}, {"ligand": "Cl", "count": 2, "distances_Å": {"Ti–Cl": 2.204}, "bond_order": 0.94, "relaxed_force_constant_N_per_m": 232, "ligand's_intrinsic_charge_e": -0.39}, {"ligand": "NMe2", "count": 1, "distances_Å": {"Ti–N": 1.826}, "bond_order": 1.2, "relaxed_force_constant_N_per_m": 391, "ligand's_intrinsic_charge_e": -0.09}], "angles_degrees": {"Cl–Ti–Cl": [110, 112], "Cl–Ti–N": [107, 108]}, "centre's_charge_e": {"intrinsic": 1.23, "Bader": 2.07}, "dipole_moment_D": 4.05, "highest_filled_level_eV": -7.63, "orbital_gap_eV": 4.79, "zero_point_energy_kJ_per_mol": 226.4, "entropy_at_298_K_J_per_mol_K": 427, "strongest_harmonic_infrared_bands_[cm⁻¹,km/mol]": [[482, 151], [495, 142], [626, 59], [985, 115], [3013, 87]], "atoms_Å": "Ti 0.000 0.000 0.000; Cl -1.269 0.762 -1.612; Cl -1.125 -0.287 1.874; Cl 1.016 -1.874 -0.561; C 2.214 0.875 1.379; N 1.295 1.246 0.325; C 1.564 2.526 -0.282; H 3.237 0.815 0.993; H 2.179 1.606 2.194; H 1.960 -0.102 1.798; H 0.838 2.740 -1.062; H 1.517 3.322 0.470; H 2.567 2.535 -0.723"}}, {"species": "TiCl3", "name": "titanium trichloride", "formula": "Cl3Ti", "spin": "doublet", "⟨S²⟩_in_ωB97M-V": 0.753, "starts_relaxed": {"by the learned potential": 16, "by DFT, until clearly higher": 5}, "in_PBE0-D3(BJ)": {"bonds_to_the_centre": [{"ligand": "Cl", "count": 3, "distances_Å": {"Ti–Cl": 2.19}, "bond_order": 0.99, "relaxed_force_constant_N_per_m": 248, "ligand's_intrinsic_charge_e": -0.4}], "angles_degrees": {"Cl–Ti–Cl": [120]}, "centre's_charge_e": {"intrinsic": 1.18, "Bader": 1.81}, "centre's_intrinsic_spin_population": 1.08, "dipole_moment_D": 0.0, "highest_filled_level_eV": -7.67, "orbital_gap_eV": 4.49, "zero_point_energy_kJ_per_mol": 9.9, "entropy_at_298_K_J_per_mol_K": 333, "strongest_harmonic_infrared_bands_[cm⁻¹,km/mol]": [[503, 340]], "atoms_Å": "Ti 0.000 0.000 0.000; Cl 0.498 -2.129 0.122; Cl -1.982 0.623 -0.694; Cl 1.484 1.506 0.572"}}, {"species": "NMe2", "name": "dimethylaminyl radical", "formula": "C2H6N", "smiles": "C[N]C", "spin": "doublet", "⟨S²⟩_in_ωB97M-V": 0.754}], "notes_on_the_results": {"doubts": ["ωB97M-V's reaction energy is 41 kJ/mol below CCSD(T)'s 333 (both electronic), so the main value is unsure."]}, "run_times": ["search over shapes, conformers and spins, with the learned potential OrbMol-v2, 3 runs (4 to 13 atoms): 11 to 45 s each on 4 vCPUs (AMD EPYC).", "PBE0-D3(BJ) relaxations and vibrations, in the DFT code (13 atoms): 183 s on 8 vCPUs (AMD EPYC).", "single points in four functionals, with PBE0's charges and bond orders, in the DFT code (13 atoms): 99 s on 8 vCPUs (AMD EPYC).", "PBE0-D3(BJ) relaxations and vibrations, in the DFT code, 2 runs (4 to 9 atoms): 16 to 280 s each on 4 vCPUs (AMD EPYC).", "single points in four functionals, with PBE0's charges and bond orders, in the DFT code, 2 runs (4 to 9 atoms): 31 to 59 s each on 4 vCPUs (AMD EPYC).", "CCSD(T) in a triple-zeta basis, and MP2 in a quadruple-zeta one, in the DFT code (13 atoms): 225 s on 16 vCPUs (AMD EPYC).", "CCSD(T) in a triple-zeta basis, and MP2 in a quadruple-zeta one, in the DFT code, 2 runs (4 to 9 atoms): 28 to 104 s each on 8 vCPUs (AMD EPYC).", "PBE0-D3(BJ) single points of the two unrelaxed fragments, in the DFT code (4 atoms): 15 s on 4 vCPUs (AMD EPYC)."]}